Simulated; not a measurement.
{"film": "amorphous GeSe", "guest": "Zn", "charge": "0", "method": "Plane-wave PAW DFT in our DFT code, at Γ, in fixed periodic cells with one added atom of the guest. Many starts were proposed by a learned potential, and r²SCAN found every structure here, with a cutoff of 330 eV, coarse grids and a held total spin. Energies are single points at those structures, with a free spin and the program's search for lower electronic states, in r²SCAN, r²SCAN+rVV10 and PBEsol at 570 eV, and in HSE06 and DD-PBE0 at 510 eV. (The cutoffs are smooth, and the program's warnings quote their upper ends, 10% higher.) Another method may prefer another site, spin or path than r²SCAN's. DD-PBE0 is PBE0 with 1/ε∞ of exact exchange, here 0.11. A full shell with a wide gap was tested for a magnetic state only in r²SCAN. There is no spin–orbit coupling, and no thermal or zero-point term. A cell's highest filled and lowest empty Kohn–Sham levels are given where they lie at the guest, shifted for its images, which can put them outside the gap.", "cells": "The film is modelled by 6 periodic cells, with no surface, which were chosen from 10 for a low energy and a wide gap. First a learned NEP potential quenched them from the melt at a median rate of about 0.5 K/ps under 0.3 GPa, and the learned PET-MAD-S 1.6 annealed those. r²SCAN, in an earlier build of our DFT code, then aged each by keeping whichever of over 100 local disturbances lowered it, and r²SCAN+rVV10 relaxed it to zero stress. This record uses 2 of them.", "check_against_measurements": "This film and charge haven't been checked. In the method's main check, which it missed, singly charged ions' barriers in SiO₂ and As₂Se₃ were about a quarter too low. Six looser comparisons were from 56% too low to 31% too high, and four disputed or doubtful measurements were missed by factors of 2 to 9.", "known_errors": "Cells' barriers scatter by a median 21% of their mean. A missed chain leaves a barrier too high, and a missed site too low. Searched twice as hard from another seed, 11 barriers under 2.8 eV moved by a mean of 7% (37% at worst). Higher ones are usually too high: 11 moved by a mean of 12% (39% at worst), mostly downwards. The RPA, at r²SCAN's structures, differed from 113 full shells' barriers by a mean of 4%, and VASP's r²SCAN from 14 barriers by 1%. In cells four times as large, 9 barriers at charge +1 moved by a mean of 1.4%, and 3 other saddles weren't found again. Real films have rarer and deeper traps, and other defects, than a few small cells do.", "film_alone": {"atoms_in_a_cell": {"Ge": 52, "Se": 52}, "density_g_per_cm3": 4.72, "r²SCAN_permittivity_at_Γ_as_a_median_of_three_cells": {"static": 15.19, "optical": 8.98}, "gap_at_Γ_eV": {"r²SCAN": 0.98, "r²SCAN+rVV10": 0.97, "PBEsol": 0.78, "HSE06": 1.33, "DD-PBE0": 1.3}}, "definitions": "A cell's barrier is the highest top on the lowest chain of hops found that takes the guest from its lowest site to a site at least 10 Å away, and counts from the lowest site. The search, in r²SCAN, pulled the guest from the low sites in many directions, ran elastic bands between some of them, converged the saddles that mattered, and relaxed to both sides of each. The other methods were run only at the first site and r²SCAN's one or two highest tops, so they can miss their own highest. It's that atom's own barrier, with no field and no other defect. The charge is the whole cell's, and the barrier has no correction for its images. The film's strain energy is that of its atoms as they stand, with the guest taken away, over the untouched film. Its lasting change compares the last site with the first, each emptied and relaxed. Two of the film's atoms count as bonded up to 0.33 Å over their covalent radii's sum, unless both are Si, Ge, B or P and they share two or more N, O or C neighbours. A bond is listed as broken or made only if their distance also changes by over 0.5 Å, and a metal's contacts with metals, Si or Ge aren't listed.", "this_charge's_mean_energy_over_the_stablest_at_mid-gap_eV": {"r²SCAN": 0.0, "HSE06": 0.0}, "mean_barrier_eV": {"r²SCAN": 1.28, "r²SCAN+rVV10": 1.28, "PBEsol": 1.23, "HSE06": 1.29, "DD-PBE0": 1.3}, "methods_spread_percent_of_r²SCAN's": 5, "methods_agree_on_the_cells'_order": true, "rates": {"about": "log₁₀ of the rate a second of such a move, from each method's mean barrier, with an assumed prefactor of 10¹³ a second, no field, and the film and the charge unchanged. An error of 0.2 eV is 1.5 powers of ten at 400 °C.", "100 °C": {"r²SCAN": -4.3, "r²SCAN+rVV10": -4.3, "PBEsol": -3.6, "HSE06": -4.4, "DD-PBE0": -4.6, "r²SCAN's_slowest_and_fastest_cells": [-4.4, -4.2]}, "400 °C": {"r²SCAN": 3.4, "r²SCAN+rVV10": 3.4, "PBEsol": 3.8, "HSE06": 3.3, "DD-PBE0": 3.3, "r²SCAN's_slowest_and_fastest_cells": [3.3, 3.5]}}, "by_cell": {"cell 1": {"search": "289 pulls and 16 bands met 162 sites and 16 converged saddles, in 12,760 force calls, of which the last 7,366 gained little or nothing.", "barrier_eV": {"r²SCAN": 1.27, "r²SCAN+rVV10": 1.27, "PBEsol": 1.19, "HSE06": 1.26}, "r²SCAN": {"lowest_site": {"film's_bonds_changed": {"broken": {"Ge–Se": 4}, "made": {"Ge–Se": 3}}, "neighbours_Å": "Ge 2.45, Se 2.46, Se 2.47, Se 2.51", "guest's_Bader_charge_e": 0.71, "cell's_moment_μB": 0, "film's_strain_energy_eV": 1.44}, "highest_top": {"distance_from_the_lowest_site_Å": 6.9, "film's_bonds_changed_since_then": {"broken": {"Ge–Se": 1}, "made": {"Ge–Se": 1}}, "neighbours_Å": "Ge 2.44, Se 2.50, Ge 2.53", "guest's_Bader_charge_e": 0.64, "cell's_moment_μB": 0, "film's_strain_energy_eV": 1.87, "atoms_within_3.6_Å_of_the_guest_xyz": "Ge 0.70 -2.33 -0.09; Se 0.38 1.44 -2.00; Ge -0.16 1.96 1.60; Se -2.96 -0.41 0.48; Se -0.53 -1.53 2.80; Se 3.27 0.63 -0.15; Ge -2.58 1.65 1.63"}, "hops": [{"top_eV": 0.67, "neighbours_at_the_top_Å": "Se 2.40, Se 2.42, Se 2.47", "next_site_eV": 0.49, "neighbours_there_Å": "Se 2.50, Se 2.56, Se 2.56, Se 2.58", "guest_moves_Å": 3.8, "film's_largest_move_Å": 0.8, "lesser_sites_passed": 3}, {"top_eV": 1.27, "neighbours_at_the_top_Å": "Ge 2.44, Se 2.50, Ge 2.53", "next_site_eV": 0.78, "neighbours_there_Å": "Se 2.43, Ge 2.46, Se 2.50, Ge 2.55", "guest_moves_Å": 4.8, "film's_largest_move_Å": 0.9, "lesser_sites_passed": 2}, {"top_eV": 1.06, "neighbours_at_the_top_Å": "Se 2.40, Ge 2.42, Se 2.48, Se 2.98", "next_site_eV": 0.81, "neighbours_there_Å": "Se 2.40, Ge 2.44, Se 2.46, Se 2.51", "guest_moves_Å": 2.8, "film's_largest_move_Å": 1.1, "lesser_sites_passed": 1}], "film's_bonds_changed_at_the_end": {"broken": {"Ge–Se": 1}}, "lasting_change_in_the_film_eV": 0.0}}}, "run_times": ["further relaxations at one charge, in r²SCAN at the searches' cutoff, in our DFT code (105 atoms): 210 s on one H200.", "a stretch of the search for hops, in r²SCAN at the searches' cutoff, in our DFT code (105 atoms): 1,676 s on one H200.", "bands that could complete a lower chain, in r²SCAN at the searches' cutoff, in our DFT code, 2 runs (105 atoms): 40 to 58 s each on one H100.", "single points in r²SCAN, with the search for lower states, in our DFT code, 6 runs (104 to 105 atoms): 740 to 2,991 s each on 8 vCPUs (AMD EPYC 9755).", "single points in r²SCAN, then r²SCAN+rVV10, then PBEsol, with the search for lower states, in our DFT code, 4 runs (105 atoms): 473 to 671 s each on 8 vCPUs (AMD EPYC 9755).", "single points in HSE06, then DD-PBE0, with the search for lower states, in our DFT code, 4 runs (105 atoms): 45 to 50 s each on one H100.", "relaxations of the film with the guest taken out, in r²SCAN at the searches' cutoff, in our DFT code, 2 runs (104 atoms): 644 to 930 s each on 4 vCPUs (AMD EPYC 9755).", "further relaxations at one charge, in r²SCAN at the searches' cutoff, in our DFT code (105 atoms): 171 s on one H100.", "a stretch of the search for hops, in r²SCAN at the searches' cutoff, in our DFT code (105 atoms): 1,108 s on one H100."]}